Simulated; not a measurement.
{"formula": "TbMnO3", "space_group": "Pnma", "property": "relaxed structure and ground state", "method": {"name": "revPBE+D3", "program": "our DFT code", "in_general": "The crystal is relaxed with density functional theory in our DFT code, a plane-wave PAW code, using revPBE+D3, with spin. That is revPBE, a GGA functional, with the D3(BJ) correction for dispersion forces. DFT starts from a learned potential's guess (PET-MAD or PET-OMat) where that lies near the starting structure, and from the starting structure too where the guess goes far. A few collinear magnetic orders are tried wherever a moment survives, and the relaxation keeps the starting symmetry unless such an order lowers it. All this is at 0 K, for perfectly ordered crystals, without zero-point energy, spin–orbit coupling or a Hubbard U.", "caveats": ["Holding 4f in the core can leave false steps in formation energy against La and Lu, which keep it in the valence. We haven't measured them in revPBE+D3. A frozen 4f shell overstates the lanthanides' contraction. In our r²SCAN tests against measured cells, insulators' volumes were typically 2% too large with Pr or Nd and 1 to 2% too small with Dy to Tm, against 0.5% too large with Y, La or Lu.", "Tb's filled 4f level can really lie above the anions' bands, and narrow the gap greatly. Tb₂O₃'s measured optical gap is 3.8 eV (quoted by Gillen et al., arXiv:1208.0503), while in our test HSE06 gave 5.1 with that shell frozen.", "Our PAW files hold the 4f electrons of Tb in the core, as those of a trivalent ion, so its 4f moments and levels are left out unless a method treats that shell by name."]}, "notes": ["Tb is calculated as trivalent, with its 4f electrons held in the core, so their moment and levels are left out. Its PAW file is pslibrary's, regenerated by Quantum ESPRESSO 7.5's atomic code with an added f projector that was set by agreement with VASP."], "values": {"volume_Å3_per_atom": 11.41, "density_g_per_cm3": 7.62, "formation_energy_eV_per_atom": -2.642, "band_gap_eV": 0.62, "least_direct_gap_eV": 0.74, "magnetic_order_without_4f_moments": "antiferromagnetic", "net_spin_moment_without_4f_moments_μB_per_formula_unit": 0.0, "largest_atomic_spin_moment_without_4f_moments_μB": 3.03}, "structure": {"cell": {"a": 5.877, "b": 7.371, "c": 5.266}, "sites": [["Tb", "4c", 0.0861, 0.25, 0.48], ["Mn", "4a", 0, 0, 0], ["O", "4c", 0.467, 0.25, 0.6099], ["O", "8d", 0.1733, 0.5527, 0.7012]], "relaxed_in": "revPBE+D3", "starting_structure": "a measured one from the Crystallography Open Database", "before_relaxation": {"space_group": "Pnma", "cell": {"a": 5.856, "b": 7.401, "c": 5.302}, "sites": [["Tb", "4c", 0.081, 0.25, 0.4836], ["Mn", "4a", 0, 0, 0], ["O", "4c", 0.4694, 0.25, 0.6083], ["O", "8d", 0.1733, 0.5523, 0.7085]]}}, "measured": ["Measured at an unlisted temperature: a = 5.856 Å, b = 7.401 Å and c = 5.302 Å (Blasco et al., Physical Review B 62, 5609, 2000; COD 1525688). The relaxed volume is 0.7% smaller. In the measured cell, the relaxed fractional coordinates put every atom within 0.04 Å of its measured place."], "notes_on_the_results": {"notes": ["Relaxed TbMnO₃: space group Pnma, 20 atoms in the primitive cell, 11.41 Å³ per atom, 7.62 g/cm³", "Neighbours: Tb has 8 O at 2.27 to 2.57 Å [1 more O at 3.18 Å]. Mn has 6 O (2 at 1.91, 2 at 1.94 and 2 at 2.23 Å) [MnO₆ octahedron, uneven bonds, angles 86 to 94°]. O1 has 2 Mn at 1.94 Å (143° apart) and 2 Tb at 2.27 and 2.34 Å. O2 has 2 Mn at 1.91 and 2.23 Å and 3 Tb (1 at 2.31, 1 at 2.50 and 1 at 2.57 Å). The shortest Tb–Mn distance is 3.05 Å, Mn–Mn 3.69 Å and Tb–Tb 3.81 Å.", "Formation energy: −2.642 eV per atom, from hcp Tb (space group P6_3/mmc), antiferromagnetic γ-Mn (space group I4/mmm, not its usual form) and O₂ molecules.", "Holding 4f in the core can leave false steps in formation energy against La and Lu, which keep it in the valence. We haven't measured them in revPBE+D3. A frozen 4f shell overstates the lanthanides' contraction. In our r²SCAN tests against measured cells, insulators' volumes were typically 2% too large with Pr or Nd and 1 to 2% too small with Dy to Tm, against 0.5% too large with Y, La or Lu. Tb's filled 4f level can really lie above the anions' bands, and narrow the gap greatly. Tb₂O₃'s measured optical gap is 3.8 eV (quoted by Gillen et al., arXiv:1208.0503), while in our test HSE06 gave 5.1 with that shell frozen.", "Magnetism: antiferromagnetic, with no net moment. Spins are opposed in all of the Mn–Mn pairs at 3.69 Å and in half at 3.95 Å. The spins form (120) layers 1.6 Å apart, two up and two down. The pairs that O bridges at over 140° are Mn–O–Mn at 3.69 Å (143°), all opposed; and Mn–O–Mn at 3.95 Å (145°), half opposed. The moments within atomic spheres, whose radii are about 0.4 of each atom's shortest bond and so grow with it, are Mn ±3.03; O2 ±0.05 and 0.00 μB. Tb's 4f moment is left out, since its 4f electrons are held in the core.", "This is the lowest state found from 17 collinear starts. On the structure relaxed from parallel spins, rougher runs with fewer k-points give the states these energies in meV per Mn, by the share of Mn–Mn pairs that are opposed: parallel, 0; none at 3.78 Å, 1/4 at 3.88 Å and half at 5.28 Å, +5.2; half at 3.78 Å, none at 3.88 Å and none at 5.28 Å, +15.0; none at 3.78 Å, half at 3.88 Å and none at 5.28 Å, +15.1; this order (all at 3.78 Å, half at 3.88 Å and none at 5.28 Å), +33; all at 3.78 Å, all at 3.88 Å and none at 5.28 Å, +118. With each relaxed and with the full k-points, this state lies 28 meV per Mn below parallel spins. The list leaves out further states, from +15.1 up.", "This order shifts atoms by up to 0.04 Å, which is averaged out in the structure above. Before that averaging, Mn has 6 O (4 at 1.91 to 1.94 and 2 at 2.19 to 2.26 Å).", "Band gap (revPBE+D3): 0.62 eV, indirect. The least direct gap is 0.74 eV. That is in the zone of the magnetic cell, which is twice as large as the crystal's primitive cell and folds its bands."]}, "run_times": {"this_calculation": ["Our DFT code, revPBE+D3 single point, 9 runs (20 atoms, spin-polarised): from 25 s (54 k-points) to 34 s (96 k-points, light settings) on 4 vCPUs, summing to 4.4 min.", "Our DFT code, revPBE+D3 single point, 23 runs (spin-polarised): from 10 s (40 atoms, 48 k-points, light settings) to 1.8 min (40 atoms, 96 k-points) on 16 vCPUs, summing to 13 min.", "Our DFT code, revPBE+D3 relaxation, 7 runs (spin-polarised): from 94 s (20 atoms, 180 k-points, 9 steps) to 8.3 min (40 atoms, 90 k-points, 11 steps) on 16 vCPUs, summing to 29 min.", "Our DFT code, revPBE+D3 single point with band energies, 2 runs (40 atoms, 96 k-points, spin-polarised): 54 s (bands at 16 k-points) and 3.8 min (bands at 81 k-points) on 16 vCPUs.", "s-dftd3, D3 dispersion energies at several volumes (20 atoms): 1 s on 4 vCPUs (AMD EPYC).", "Together these used 13 vCPU-hours."]}}